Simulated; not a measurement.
{"film": "amorphous In–Ga–Zn oxide (In:Ga:Zn = 10:1:1)", "defect": "one added H", "method": "Plane-wave PAW DFT in VASP 6.6.1, with the potentials In_d, Ga_d_GW, Zn, O and H, at 450 eV, in a periodic amorphous cell of about 72 metal atoms, made self-consistent at the one k-point (¼, ¼, ¼). Each run begins with a rough one in PBEsol, which in a charged cell gives a BRMIX warning, as it starts from neutral atoms. Every run is a single point at a structure that r²SCAN relaxed in our DFT code, in a cell that a learned potential had quenched. A defect's structure is a minimum from a search about one site. It needn't be the lowest there, nor its charge the stable one. The cell has one defect for about 100 O, and a uniform background cancels any charge. Its O are matched to the perfect film's by the least movement, which also names any vacant site, and a distance from the defect is from the nearest of that site and its H. r²SCAN and LAK are meta-GGAs, and HSE06 is a screened hybrid. A quadrupole coupling, as NMR sees it, is C_Q = eQV_zz/h, where V_zz is the largest principal value in size of the electric field gradient at the nucleus, with the atoms at rest and no spin. η is that tensor's asymmetry, from 0 to 1, and near 1 the sign of C_Q means little. Q is 2.85783 for ²H, −25.58 for ¹⁷O, 772 for ¹¹⁵In, 107 for ⁷¹Ga and 122 for ⁶⁷Zn, in mb (Pyykkö, Mol. Phys. 116, 1328, 2018), the last good to 8%. The cores are frozen, so their polarisation is left out. The atoms described are any H, any hydroxyl's O, the nearest metal to any H on metal and, where electrons are trapped, the nearby metal or pair of metals whose spheres gain most s electrons in r²SCAN. Beside an H, those must also match the metals that hold the electrons in our DFT code. If that leaves no O or no metal, the most changed one is added, which is that within 4 Å whose 1s level the defect moves most, up or down. In, Ga and Zn count as bonded to O within 2.65, 2.35 and 2.5 Å, and to H within 2.45, 2.2 and 2.25, and H to O within 1.3.", "film's_making": "The film is modelled by 7 cubic, periodic and stoichiometric cells of 177 atoms, with no surface and no hydrogen of their own. A learned potential cooled each from a melt, at 30 K/ps from 1,900 to 700 K, at no pressure. Most compositions were cooled more slowly, but those like this one then tend to crystallise. 1 more of this film's cells was dropped for beginning to crystallise. r²SCAN relaxed the cells to zero pressure, though a cube keeps a shear stress of about 1 GPa, and aged them: it put a vacancy (neutral, and +2) or a proton at each O, or a hydride beside each metal atom, relaxed, undid that and relaxed again, and kept any form that was over 0.04 eV lower with no O–O or metal–metal bond. A wider search can still find lower ones. A sputtered or ALD film isn't made so, and its structure may differ.", "known_errors": "Against PySCF's r²SCAN with all electrons in 11 small molecules, the gradients at In, Ga and Zn were on average 10 to 12% too small with the usual potentials, and 2 to 4% with semicore ones, which free the next s and p shells. With either they were about 4% too small at O, and 3% too large at H. In four cells of amorphous InGaZnO₄, semicore potentials raised In's by 10%, Ga's by 9% and Zn's by 4%. No value here is corrected for that. In five defects' cells with the usual potentials, a cutoff of 600 eV or four k-points moved an element's in r²SCAN by under 1% on average. No larger cell was tried, and no second code has repeated a film.", "lab_check": "Against seven measured couplings of Zn, Ga and O in crystalline oxides and hydroxides, r²SCAN's median miss was 20%, which misses our bar of 15%, LAK's 20% and HSE06's 18%. r²SCAN's were 20 to 26% too small at three Ga, 43% at the one Zn, and up to 17% too large at three O. With semicore potentials, which we tried afterwards, its median miss was 18%. We found none at In or H, or in a film.", "series": "Quadrupole couplings: added H atoms in amorphous In–Ga–Zn oxide (In:Ga:Zn = 10:1:1)", "cell": {"name": "cell 2, site 75", "atoms_with_no_defect": "In60 Ga6 Zn6 O105", "side_Å": 13.31, "film's_density_g/cm³": 6.57}, "charge": "−1", "hydrogen_is": "a hydroxyl", "atoms_within_4_Å_of_the_defect_or_described_below,_by_their_numbers_in_this_cell,_xyz_in_Å": "H 177: 0.00 0.00 0.00; O 102: -0.54 0.31 -0.75; O 111: -0.81 -1.75 1.26; O 91: 0.88 0.60 2.24; O 130: 2.42 0.49 -0.51; In 7: 0.88 0.50 -2.36; Ga 63: 2.30 -0.13 1.32; In 14: -2.16 -1.53 -0.34; In 22: -1.88 1.97 0.02; In 5: -1.24 -0.21 2.55; O 155: -2.75 0.23 0.85; O 75: 2.28 -1.89 0.78; O 105: -0.64 -2.73 -1.30; In 56: 0.60 -3.13 0.58; O 151: 1.78 -1.48 -2.48; O 117: -0.50 3.47 -0.11; O 101: 1.44 2.51 -2.27; O 140: -2.78 1.82 -1.79; In 52: 3.41 -1.39 -0.98; O 127: -0.46 0.19 -3.92; O 164: -1.51 1.77 3.21; In 48: 4.57 0.16 2.97", "about_this_form": ["In r²SCAN this form's highest filled level lies over the conduction edge or within 0.3 eV of it, so in a larger cell the band may take its electrons.", "Its H is bonded as at charge +1, and metals nearby trap the two further electrons. Except in Ga-rich films with no In, such forms nearly always lie over their site's form at +1 in HSE06, even with the Fermi level at the conduction edge."], "nuclei": [{"nucleus": "²H of atom 177", "is": "a hydroxyl's H", "neighbours_(and_how_many_O_each_metal_has)": "nearest O at 0.969 and 2.30 Å; its O has In at 2.15 Å (6 O), In at 2.27 Å (5 O), In at 2.48 Å (6 O)", "C_Q_MHz": {"r²SCAN": 0.29, "LAK": 0.291, "HSE06": 0.292}, "η": {"r²SCAN": 0.06, "LAK": 0.06, "HSE06": 0.06}}, {"nucleus": "¹⁷O of atom 102", "is": "a hydroxyl's O", "neighbours_(and_how_many_O_each_metal_has)": "In at 2.15 Å (6 O), In at 2.27 Å (5 O), In at 2.48 Å (6 O); H at 0.969 Å", "from_the_defect_Å": 0.97, "in_the_perfect_film": "Ga at 1.92 Å (5 O), In at 2.12 Å (5 O), In at 2.22 Å (5 O), In at 2.43 Å (6 O)", "moved_from_there_Å": 0.16, "in_the_perfect_film_in_r²SCAN": {"C_Q_MHz": 2.3, "η": 0.09}, "C_Q_MHz": {"r²SCAN": -5.98, "LAK": -6.32, "HSE06": -5.91}, "η": {"r²SCAN": 0.6, "LAK": 0.51, "HSE06": 0.65}}, {"nucleus": "⁷¹Ga of atom 63", "is": "a metal with a share of the trapped electrons", "neighbours": "O at 1.84, 1.85 and 1.94 Å; nearest metal In at 2.81 Å", "from_the_defect_Å": 2.66, "in_the_perfect_film": "O at 1.83, 1.88, 1.92, 2.00 and 2.11 Å; nearest metal In at 3.01 Å", "moved_from_there_Å": 1.55, "s_electrons_gained_in_r²SCAN": 0.13, "in_the_perfect_film_in_r²SCAN": {"C_Q_MHz": 16.4, "η": 0.47}, "C_Q_MHz": {"r²SCAN": -18.3, "LAK": -17.3, "HSE06": -18.4}, "η": {"r²SCAN": 0.55, "LAK": 0.78, "HSE06": 0.69}}, {"nucleus": "¹¹⁵In of atom 48", "is": "a metal with a share of the trapped electrons", "neighbours": "O at 2.12, 2.16, 2.16 and 2.16 Å; nearest metal Ga at 2.81 Å", "from_the_defect_Å": 5.45, "in_the_perfect_film": "O at 2.00, 2.13, 2.13, 2.15 and 2.27 Å; nearest metal Ga at 2.99 Å", "moved_from_there_Å": 0.34, "s_electrons_gained_in_r²SCAN": 0.06, "in_the_perfect_film_in_r²SCAN": {"C_Q_MHz": -161, "η": 0.94}, "C_Q_MHz": {"r²SCAN": -141, "LAK": -141, "HSE06": -149}, "η": {"r²SCAN": 0.5, "LAK": 0.57, "HSE06": 0.51}}], "other_atoms_within_4_Å": {"columns": "the atom (and its neighbours), its distance from the defect in Å, C_Q in MHz in the perfect film in r²SCAN, the same here in r²SCAN, LAK and HSE06, and η here in r²SCAN", "rows": ["O 111 (In3, was In3Ga) 2.30 2.26 4.39 3.96 4.68 0.46", "O 91 (In2GaZn) 2.48 3.42 -2.62 -2.32 -2.58 0.71", "O 130 (In3Ga) 2.52 2.72 2.32 2.11 2.41 0.64", "In 7 (6 O, was 5 O) 2.56 171 -171 -169 -179 0.84", "In 14 (6 O) 2.66 216 202 201 213 0.79", "In 22 (5 O) 2.72 -200 -221 -219 -234 0.87", "In 5 (6 O) 2.84 203 228 226 235 0.74", "O 155 (In4) 2.89 2.20 -2.22 -2.13 2.30 0.99", "O 75 (In2Ga) 3.06 2.30 -3.53 -3.31 -3.54 0.72", "O 105 (In3Zn) 3.09 4.42 4.64 4.37 4.86 0.44", "In 56 (6 O) 3.24 -323 232 231 244 0.67", "O 151 (In4) 3.39 -1.02 1.38 1.34 1.42 0.23", "O 117 (In3) 3.51 4.84 4.95 4.52 5.27 0.54", "O 101 (In4) 3.68 1.73 2.03 1.87 2.14 0.77", "O 140 (In3) 3.77 4.55 4.48 4.12 4.74 0.03", "In 52 (6 O) 3.81 250 200 198 210 0.55", "O 127 (In3) 3.95 5.84 5.80 5.40 6.09 0.45", "O 164 (In3) 3.96 4.99 4.52 4.15 4.81 0.87"]}, "run_times": ["r²SCAN ground state, with core levels and field gradients, in VASP, 2 runs (177 to 178 atoms): 630 to 745 s each on 16 vCPUs (AMD EPYC, Intel Xeon).", "LAK ground state, with core levels and field gradients, in VASP (178 atoms): 637 s on 16 vCPUs (Intel Xeon).", "HSE06 ground state, with core levels and field gradients, in VASP (178 atoms): 3,142 s on 16 vCPUs (AMD EPYC)."]}